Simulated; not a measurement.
{"formula": "Y2CoGa8", "space_group": "P4/mmm", "property": "relaxed structure and formation energy", "method": {"name": "r²SCAN", "program": "dft", "known_error": "On alloys and other crystals with few anions or none in our tests, it missed measured formation enthalpies by 0.05 eV per atom and volumes by 1.5% on average. Its competing phases and elements may have used one too. Put on one zero, their energies agreed within 0.13 meV per atom in nine of ten, but about one magnetic run in fifty ended in another state."}, "notes": ["A learned potential took the relaxation's first steps, and DFT finished it. No distortion of lower symmetry was looked for, except any that an order of spins or orbitals brings, so the crystal may be unstable against one.", "The hull is built from a list of measured and predicted phases of these elements, in the same method. Most of those were relaxed by a learned potential and then loosely by DFT, which in a few left the potential's cell as it was.", "In our tests the cohesive energies of 22 transition metals missed by 0.4 eV per atom on average, and a compound carries its elements' errors in proportion.", "The states at the Fermi level are averaged over about 0.1 eV.", "A label such as Ga1 counts that element's sites, in the structure's order.", "Our list of phases has no other structure of this formula, so none was compared.", "r²SCAN puts the magnetic metals Cr, Fe and Co too low in energy beside many of their compounds, so one that has been made can seem unstable, most of all where that element is among its competing phases. In our tests, the formation energies of CoSb, Co₂P, Zr₂Co, HfCo₂, FeGe, FeSi and Cr₃Si lay about 0.1 to 0.2 eV per atom above measured ones, but those of Pt's alloys with Cr or Fe (CrPt₃, FePt, FePt₃ and Fe₃Pt) lay about as far below."], "structure": {"cell": {"a": 4.206, "c": 11.024}, "sites": [["Y", "2g", 0, 0, 0.3055], ["Co", "1a", 0, 0, 0], ["Ga", "2e", 0, 0.5, 0.5], ["Ga", "2h", 0.5, 0.5, 0.3017], ["Ga", "4i", 0, 0.5, 0.1151]], "relaxed_in": "r²SCAN", "before_relaxation": {"source": "a calculated one from the Materials Project", "space_group": "P4/mmm", "cell": {"a": 4.2, "c": 11.052}, "sites": [["Y", "2g", 0, 0, 0.3054], ["Co", "1a", 0, 0, 0], ["Ga", "2e", 0, 0.5, 0.5], ["Ga", "2h", 0.5, 0.5, 0.3053], ["Ga", "4i", 0, 0.5, 0.1149]]}}, "values": {"formation_energy_eV_per_atom": -0.48, "energy_above_hull_meV_per_atom": 21, "cohesive_energy_eV_per_atom": 3.72, "band_gap_eV": 0.0, "states_at_fermi_level_per_eV_per_atom": 0.33, "unenhanced_sommerfeld_coefficient_mJ_per_K2_per_mol_of_atoms": 0.77, "density_g_per_cm3": 6.77, "volume_Å3_per_atom": 17.73, "magnetic_order": "none", "dimensions_of_bonding": 3, "is_polar": false, "nearest_neighbours_Å": {"Co–Ga": 2.46, "Ga–Ga": 2.54, "Y–Ga": 2.97}, "neighbours": {"Y": "12 Ga (8 at 2.97 and 4 at 3.00 Å)", "Co": "8 Ga at 2.46 Å [cube]", "Ga1": "8 Ga (4 at 2.97 and 4 at 3.03 Å) and 4 Y at 3.00 Å [cuboctahedron]", "Ga2": "8 Ga (4 at 2.94 and 4 at 3.03 Å) and 4 Y at 2.97 Å [cuboctahedron]", "Ga3": "2 Co at 2.46 Å, 7 Ga (1 at 2.54, 2 at 2.94 and 4 at 2.97 Å) and 2 Y at 2.97 Å"}, "shortest_distances_of_other_pairs_Å": {"Y–Co": 3.37}, "lowest_mixture_of_other_formulas": [{"formula": "Y4Co3Ga16", "space_group": "P4/mmm", "share_of_atoms": 0.697, "formation_energy_eV_per_atom": -0.512, "structure_is_from": "the Materials Project"}, {"formula": "YGa6", "space_group": "P4/nbm", "share_of_atoms": 0.17, "formation_energy_eV_per_atom": -0.345, "structure_is_from": "the Materials Project"}, {"formula": "Y3Ga8", "space_group": "C2/m", "share_of_atoms": 0.133, "formation_energy_eV_per_atom": -0.64, "structure_is_by_analogy": true}], "energy_above_that_mixture_meV_per_atom": 21}, "measured": ["Measurements find no magnetic order, down to 1.8 K, from the magnetic susceptibility, on a single crystal (Joshi et al., arXiv:0801.4518, 2008).", "The measured Debye temperature is 349 K, from the low-temperature heat capacity, on a single crystal (Joshi et al., arXiv:0903.1607, 2009)."], "notes_on_the_results": {"notes": ["The formation energy is relative to hcp Y (ferromagnetic in r²SCAN, unlike the real metal; the moments lower it by about 40 meV per atom), ferromagnetic fcc Co (lower in r²SCAN than its usual form) and α-Ga.", "The relaxed crystal is itself among the listed phases, one from the Materials Project, and the Materials Project or the COD lists a sample in its space group.", "No lower state came from starting with parallel or opposed spins."]}, "run_times": {"relaxation_and_ground_state": ["r²SCAN single point, 7 runs (11 atoms): from 11 s (196 k-points, light settings) to 23 s (432 k-points) on 4 vCPUs, summing to 1.9 min.", "r²SCAN single point, 3 runs (22 atoms, spin-polarised, light settings): from 13 s (100 k-points) to 19 s (128 k-points) on 16 vCPUs (AMD EPYC), summing to 48 s.", "r²SCAN relaxation (11 atoms, 196 k-points, 5 steps): 7 s on 16 vCPUs (AMD EPYC).", "r²SCAN single point with band energies (11 atoms, 256 k-points, bands at 115 k-points): 9 s on 16 vCPUs (AMD EPYC).", "Together these used 25 vCPU-minutes."]}}